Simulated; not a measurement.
{"formula": "BAs", "crystal": "BAs", "space_group": "F-43m", "property": "how much a point defect lowers the lattice thermal conductivity", "of": {"defect": "Ge on As's site", "site": "4c (0.25, 0.25, 0.25)", "charge": -1, "unpaired_electrons": 0, "guest's_distance_from_that_site_in_r²SCAN_Å": 0.0, "masses_amu": {"Ge": 72.6, "As": 74.9}, "1e20_per_cm3_as_percent_of_the_atoms": 0.14}, "series": ["Defects on As's site in BAs, at a charge of −1, as scatterers of heat", "Ge on As's site in BAs, at each charge, as a scatterer of heat", "Ge on As's site in different crystals, at a charge of −1, as a scatterer of heat"], "method": {"programs": "VASP 6.6.1 for the forces, phono3py 4.13 for three-phonon scattering and the Boltzmann equation, FourPhonon 1.3 for four-phonon scattering, and our own scripts for the sum over the three lowest branches, isotope scattering (by Tamura's formula), relaxations, force constants and T-matrix", "steps": ["The defect's spin and starting structure were taken from a separate search of ours in VASP, among several structures. By that search's energies in r²SCAN, set against HSE06's band edges, this is its stable charge for Fermi levels from 0.07 to 1.83 eV above the valence-band top, in a gap of 1.83 eV.", "It was relaxed in r²SCAN in supercells of 64 and 216 sites, and from r²SCAN's structure in HSE06 and in PBEsol in 64, each at that method's own lattice constants, in a uniform background charge. Since one k-point can distort a defect in the small supercell, r²SCAN relaxed it there with 4 symmetric ones, and the force that one alone then leaves was taken out of the other two methods' relaxations. Its distances and stretching constants are given for the large supercell in r²SCAN, and for the small one in the other two.", "In each of those, force constants were calculated for the guest and its first neighbours, and for any far-moved or spin-bearing atoms and their neighbours, by moves of ±0.02 Å, with symmetry used for equivalent atoms. In r²SCAN's small supercell that was done for the nearest 17 atoms, out to about the second neighbours, and every method takes the outer ones' part from there. HSE06 and PBEsol take the change from the small supercell to the large one from r²SCAN. Further out, to about 9 Å, the change in the force constants comes from the defect's strain and the pure crystal's third-order constants.", "Each phonon's rate of scattering is the T-matrix's, which holds to all orders for one defect in an endless crystal (after Mingo and others, 2010). It's averaged over the defect's orientations, multiplied by the concentration, and added to the phonon's other rates. A rate that is given for a frequency is a weighted mean over the phonons within about 12% of it, each scaled to it as the fourth power (or within about 20% and as the square, for the pure crystal's). So near a sharp resonance it can be far from the rate at that very frequency. Mass and bonds interfere, so their separate parts don't add up to the whole. A resonance here is a frequency at which one scattering channel's phase shift rises through an odd multiple of π/2, where that channel scatters as strongly as it can. It may be sharp or very broad, and is counted only if the shift goes on by at least 0.1π before it falls back. The shifts are found with the crystal's spectrum smoothed over about 0.2% of its highest frequency, so a resonance that needs a sharper feature of that spectrum, such as a flat band's edge, isn't counted. In 200 tests on coarser grids of frequencies and wavevectors, 96% gave the same result within 3%. In the others the lowest resonance moved by up to 60%, or was found on only one grid.", "The pure crystal was relaxed in each method, at 0 K and with no thermal expansion. HSE06's was relaxed in r²SCAN with the hybrid's change in the forces and stress added, as found in a supercell of 64 atoms.", "Its harmonic force constants come from moving each atom by ±0.02 Å, in r²SCAN in a supercell of 216 atoms. HSE06's and PBEsol's are those, plus the method's own difference from r²SCAN in 64 atoms. Each supercell has one k-point, away from Γ, and a cutoff of 420 eV. The dipoles' long-range part has VASP's Born charges in PBEsol, and the electronic permittivity in r²SCAN from our DFT code.", "Its third- and fourth-order constants were fitted to the forces in small, randomly shaken supercells, in r²SCAN and in PBEsol. HSE06 has no fit of its own. It takes r²SCAN's, with the third order multiplied by 1.04, the ratio of the two methods' cubic forces in one shaken supercell.", "The conductivity is the lattice's alone, with three-phonon, four-phonon and natural isotope scattering, and is a mean over directions unless one is named. Relaxation times were summed over a mesh of 29,791 wavevectors, except in the three lowest branches, which our own script summed over 6,000 distinct ones that crowd towards Γ. There the three- and four-phonon rates are interpolated, with the three-phonon ones near Γ calculated on meshes two and four times as fine. For longer waves than were calculated, both are taken to fall as the square of the frequency. What the full solution of the Boltzmann equation adds to the relaxation times' result was taken from a mesh of 9,261 wavevectors, and the tunnelling between branches was added."], "known_error": "This method missed our pass mark against measurements at 300 K. For 11 impurities that give few free carriers, r²SCAN's added thermal resistivity is typically off by a factor of 1.6, either way, where the mark was 1.5. The worst three are off by 2.5 to 3, and the conductivity itself typically by 22%. Of 21 pairs of their samples that differ clearly, 15 are in the right order. A twelfth impurity gave no result. It's much worse for dopants that give free carriers. For five in Si, 3C-SiC and GaN, the measured added resistivity is typically four times r²SCAN's, and can be far more, probably because the carriers' own scattering is left out. So these values aren't those of a crystal with that many free carriers. The change in the force constants is cut off beyond the nearest atoms, in every method alike. Against r²SCAN's own forces for a frozen sound wave, on ten dopants, that put the bonds' part of the scattering off by about 10% in the middle of the acoustic band, and by a typical factor of 1.5 (2.7 at worst) at the lowest frequencies tested, either way. Against published calculations of 12 defects, r²SCAN's added resistivity is within 40% for nine. For three shallow dopants it's about two to four times smaller than theirs, which we haven't explained."}, "results": {"r²SCAN": {"mean_conductivity_at_300_K_without_free_carriers_W_per_m_K": {"pure": 1450, "1e17 per cm³": 1440, "1e18 per cm³": 1430, "1e19 per cm³": 1340, "1e20 per cm³": 886, "1e21 per cm³": 318}, "defects_per_cm3_that_lower_it_by": {"a tenth": 1.5e+19, "half": 1.7e+20}, "with_1e20_defects_per_cm3": {"fall_at_300_K_percent": 39, "added_thermal_resistivity_at_300_K_m_K_per_kW": 0.44, "conductivity_at_300_K_with_part_of_the_scattering_W_per_m_K": {"the change of mass alone": 1370, "the change of the bonds alone": 781}, "other_conductivities_W_per_m_K": {"at 200 K": {"pure": 2620, "with_defects": 1230}, "at 400 K": {"pure": 882, "with_defects": 641}, "at 600 K": {"pure": 435, "with_defects": 370}, "with boundaries that limit free paths to 20 nm, at 300 K": {"pure": 24.7, "with_defects": 24.3}, "with boundaries that limit free paths to 100 nm, at 300 K": {"pure": 111, "with_defects": 104}, "with boundaries that limit free paths to 1000 nm, at 300 K": {"pure": 617, "with_defects": 465}}, "below_which_half_of_the_heat_is_carried_by_relaxation_times_at_300_K": {"frequency_THz": {"pure": 5.7}, "free_path_nm": {"pure": 870}}, "mean_scattering_rates_of_phonons_at_300_K_per_ns": {"1.5 THz": {"by_the_defects": 0.0032, "by_their_mass_alone": 0.00022, "by_their_bonds_alone": 0.0032, "in_the_pure_crystal": 3.8}, "2 THz": {"by_the_defects": 0.0095, "by_their_mass_alone": 0.00074, "by_their_bonds_alone": 0.01, "in_the_pure_crystal": 7.9}, "3 THz": {"by_the_defects": 0.06, "by_their_mass_alone": 0.0047, "by_their_bonds_alone": 0.074, "in_the_pure_crystal": 8.1}, "4 THz": {"by_the_defects": 0.67, "by_their_mass_alone": 0.027, "by_their_bonds_alone": 0.86, "in_the_pure_crystal": 4.7}, "6 THz": {"by_the_defects": 3.8, "by_their_mass_alone": 0.2, "by_their_bonds_alone": 5.1, "in_the_pure_crystal": 3.8}, "8 THz": {"by_the_defects": 2.9, "by_their_mass_alone": 0.27, "by_their_bonds_alone": 4.2, "in_the_pure_crystal": 9.2}}}, "lowest_resonance": "none up to 8.8 THz, below which over 90% of the pure crystal's heat is carried", "the_guest's_neighbours": [{"to": "4 B", "distance_Å": 2.08, "stretching_constant_eV_per_Å2": 8.9}], "As's_neighbours_in_the_pure_crystal": [{"to": "4 B", "distance_Å": 2.07, "stretching_constant_eV_per_Å2": 8.2}], "principal_stiffnesses_against_moving_that_atom_alone_eV_per_Å2": {"Ge": [19.2, 19.2, 19.2], "As in the pure crystal": [20.2, 20.2, 20.2]}}, "HSE06": {"mean_conductivity_at_300_K_without_free_carriers_W_per_m_K": {"pure": 1620, "1e17 per cm³": 1620, "1e18 per cm³": 1600, "1e19 per cm³": 1480, "1e20 per cm³": 909, "1e21 per cm³": 312}, "defects_per_cm3_that_lower_it_by": {"a tenth": 1.2e+19, "half": 1.4e+20}, "with_1e20_defects_per_cm3": {"fall_at_300_K_percent": 44, "added_thermal_resistivity_at_300_K_m_K_per_kW": 0.48, "conductivity_at_300_K_with_part_of_the_scattering_W_per_m_K": {"the change of mass alone": 1530, "the change of the bonds alone": 795}, "other_conductivities_W_per_m_K": {"at 200 K": {"pure": 2810, "with_defects": 1220}, "at 400 K": {"pure": 1010, "with_defects": 681}, "at 600 K": {"pure": 505, "with_defects": 411}, "with boundaries that limit free paths to 20 nm, at 300 K": {"pure": 25.3, "with_defects": 24.8}, "with boundaries that limit free paths to 100 nm, at 300 K": {"pure": 114, "with_defects": 106}, "with boundaries that limit free paths to 1000 nm, at 300 K": {"pure": 657, "with_defects": 474}}, "below_which_half_of_the_heat_is_carried_by_relaxation_times_at_300_K": {"frequency_THz": {"pure": 5.8}, "free_path_nm": {"pure": 960}}, "mean_scattering_rates_of_phonons_at_300_K_per_ns": {"1.5 THz": {"by_the_defects": 0.0036, "by_their_mass_alone": 0.00021, "by_their_bonds_alone": 0.0036, "in_the_pure_crystal": 3.2}, "2 THz": {"by_the_defects": 0.011, "by_their_mass_alone": 0.0007, "by_their_bonds_alone": 0.011, "in_the_pure_crystal": 6.8}, "3 THz": {"by_the_defects": 0.067, "by_their_mass_alone": 0.0045, "by_their_bonds_alone": 0.082, "in_the_pure_crystal": 7.6}, "4 THz": {"by_the_defects": 0.72, "by_their_mass_alone": 0.025, "by_their_bonds_alone": 0.91, "in_the_pure_crystal": 4.7}, "6 THz": {"by_the_defects": 4.6, "by_their_mass_alone": 0.19, "by_their_bonds_alone": 6.0, "in_the_pure_crystal": 3.5}, "8 THz": {"by_the_defects": 3.2, "by_their_mass_alone": 0.25, "by_their_bonds_alone": 4.6, "in_the_pure_crystal": 8.4}}}, "lowest_resonance": "none up to 8.9 THz, below which over 90% of the pure crystal's heat is carried", "the_guest's_neighbours": [{"to": "4 B", "distance_Å": 2.07, "stretching_constant_eV_per_Å2": 9.3}], "As's_neighbours_in_the_pure_crystal": [{"to": "4 B", "distance_Å": 2.06, "stretching_constant_eV_per_Å2": 8.9}], "principal_stiffnesses_against_moving_that_atom_alone_eV_per_Å2": {"Ge": [19.6, 19.6, 19.6], "As in the pure crystal": [21.1, 21.1, 21.1]}}, "PBEsol": {"mean_conductivity_at_300_K_without_free_carriers_W_per_m_K": {"pure": 1250, "1e17 per cm³": 1250, "1e18 per cm³": 1240, "1e19 per cm³": 1160, "1e20 per cm³": 767, "1e21 per cm³": 284}, "defects_per_cm3_that_lower_it_by": {"a tenth": 1.5e+19, "half": 1.8e+20}, "with_1e20_defects_per_cm3": {"fall_at_300_K_percent": 39, "added_thermal_resistivity_at_300_K_m_K_per_kW": 0.5, "conductivity_at_300_K_with_part_of_the_scattering_W_per_m_K": {"the change of mass alone": 1200, "the change of the bonds alone": 685}, "other_conductivities_W_per_m_K": {"at 200 K": {"pure": 2250, "with_defects": 1070}, "at 400 K": {"pure": 770, "with_defects": 558}, "at 600 K": {"pure": 382, "with_defects": 324}, "with boundaries that limit free paths to 20 nm, at 300 K": {"pure": 24.3, "with_defects": 23.8}, "with boundaries that limit free paths to 100 nm, at 300 K": {"pure": 108, "with_defects": 99.6}, "with boundaries that limit free paths to 1000 nm, at 300 K": {"pure": 569, "with_defects": 420}}, "below_which_half_of_the_heat_is_carried_by_relaxation_times_at_300_K": {"frequency_THz": {"pure": 5.4}, "free_path_nm": {"pure": 840}}, "mean_scattering_rates_of_phonons_at_300_K_per_ns": {"1.5 THz": {"by_the_defects": 0.0042, "by_their_mass_alone": 0.00024, "by_their_bonds_alone": 0.0043, "in_the_pure_crystal": 3.5}, "2 THz": {"by_the_defects": 0.013, "by_their_mass_alone": 0.00083, "by_their_bonds_alone": 0.014, "in_the_pure_crystal": 7.3}, "3 THz": {"by_the_defects": 0.093, "by_their_mass_alone": 0.0056, "by_their_bonds_alone": 0.12, "in_the_pure_crystal": 6.9}, "4 THz": {"by_the_defects": 1.5, "by_their_mass_alone": 0.037, "by_their_bonds_alone": 1.9, "in_the_pure_crystal": 4.9}, "6 THz": {"by_the_defects": 3.9, "by_their_mass_alone": 0.19, "by_their_bonds_alone": 5.1, "in_the_pure_crystal": 4.0}, "8 THz": {"by_the_defects": 3.0, "by_their_mass_alone": 0.31, "by_their_bonds_alone": 4.3, "in_the_pure_crystal": 11}}}, "lowest_resonance": "none up to 8.4 THz, below which over 90% of the pure crystal's heat is carried", "the_guest's_neighbours": [{"to": "4 B", "distance_Å": 2.08, "stretching_constant_eV_per_Å2": 8.8}], "As's_neighbours_in_the_pure_crystal": [{"to": "4 B", "distance_Å": 2.07, "stretching_constant_eV_per_Å2": 8.4}], "principal_stiffnesses_against_moving_that_atom_alone_eV_per_Å2": {"Ge": [18.2, 18.2, 18.2], "As in the pure crystal": [19.5, 19.5, 19.5]}}}, "agreement": "At 300 K, 1e20 of these defects per cm³ lower the mean conductivity by 39% in r²SCAN, 44% in HSE06 and 39% in PBEsol. So the methods agree closely on the added resistivity, whose largest value is 1.15 times the smallest. Beside that of the As that it replaces, the guest's mean stiffness is 5% lower in r²SCAN, 7% lower in HSE06 and 7% lower in PBEsol. In every method the change of the bonds alone scatters more than that of mass. None of them has a resonance in the range that was searched.", "structure": {"host": {"cell_in_Å": {"r²SCAN": {"a": 4.787}, "HSE06": {"a": 4.768}, "PBEsol": {"a": 4.778}}, "sites_in_r²SCAN": [["B", "4a", 0.0, 0.0, 0.0], ["As", "4c", 0.25, 0.25, 0.25]], "starting_structure": "a measured one from the Crystallography Open Database"}, "the_guest's_place_in_r²SCAN_as_fractions_of_the_cell": [0.25, 0.25, 0.25], "nearby_atoms_in_r²SCAN_in_Å_from_the_guest_with_x_along_a_and_y_in_the_plane_of_a_and_b": [["Ge", 0.0, 0.0, 0.0], ["B", -1.2, -1.2, -1.2], ["B", 1.2, 1.2, -1.2], ["B", 1.2, -1.2, 1.2], ["B", -1.2, 1.2, 1.2], ["As", 2.39, 2.39, -0.01], ["As", -2.39, -2.39, -0.01], ["As", -2.39, -0.01, -2.39], ["As", 0.01, 2.39, -2.39], ["As", 2.39, -0.01, 2.39], ["As", 0.01, -2.39, 2.39], ["As", 2.39, -2.39, 0.01], ["As", -0.01, -2.39, -2.39], ["As", 2.39, 0.01, -2.39], ["As", -2.39, 2.39, 0.01], ["As", -2.39, 0.01, 2.39], ["As", -0.01, 2.39, 2.39]]}, "notes": {"on all the methods": ["These values are for this defect alone, spread at random, with no clusters or precipitates. The higher concentrations may be far more than the crystal can dissolve.", "A charged defect comes with free carriers or with other defects that balance its charge, and their own scattering is left out, as is any heat that carriers conduct. For a shallow dopant, the free carriers can scatter more than the dopant does.", "Spin–orbit coupling is left out.", "In r²SCAN, the added resistivity at 1e20 per cm³ changes by 1.3% without the finest mesh of wavevectors, by relaxation times, and by 24% if the second neighbours' own force constants come from the strain alone. So the change in the bonds reaches far, and some of it probably lies beyond the atoms that were moved.", "The pure crystal's own force constants and scattering rates were calculated once beforehand, in 80 core-hours, which the runs below leave out.", "VASP prints its BRMIX warning once in a charged cell's first, rough run, since that starts from neutral atoms' density. That one is harmless."]}, "run_times": ["r²SCAN relaxation in VASP, 2 runs (64 to 216 atoms): 153 to 557 s each on 32 vCPUs (AMD EPYC).", "r²SCAN relaxation in VASP (64 atoms): 58 s on 16 vCPUs (AMD EPYC).", "r²SCAN force constants in VASP (64 atoms): 488 s on 16 vCPUs (AMD EPYC).", "the change in the force constants, and the supercell's stability, 4 runs: 2 s each on 4 vCPUs (AMD EPYC, Intel Xeon).", "r²SCAN force constants in VASP (216 atoms): 1,408 s on 32 vCPUs (AMD EPYC).", "the T-matrix, and the Boltzmann equation in phono3py, 3 runs: 276 to 293 s each on 16 vCPUs (Intel Xeon).", "the scattering's phase shifts, for any resonances, 3 runs: 94 to 99 s each on 16 vCPUs (AMD EPYC).", "HSE06 relaxation in VASP (64 atoms): 290 s on 16 vCPUs (AMD EPYC).", "HSE06 force constants in VASP (64 atoms): 960 s on 16 vCPUs (AMD EPYC).", "PBEsol relaxation in VASP (64 atoms): 32 s on 16 vCPUs (AMD EPYC).", "PBEsol force constants in VASP (64 atoms): 104 s on 16 vCPUs (AMD EPYC)."]}